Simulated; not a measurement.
{"material": "amorphous Ge₁₂Se₈₈", "nominal_atomic_percent": {"Ge": 12.0, "Se": 88.0}, "how_its_cells_were_made": "A learned potential (a NEP) cooled 6 melts of about 100 atoms (starting temperature 1200 K) at 0.7 K/ps, under 0.3 GPa, and another, PET-MAD, annealed them. VASP, in r²SCAN+rVV10 without spin, then relaxed each glass's atoms and volume at 0 K. The melts were cooled under a load, which was chosen to bring six trial glasses near their measured densities. So fast a quench leaves more disorder than a real glass has, and the composition may really crystallise or unmix.", "cell": "Number 3 of 6. One cell's values scatter about the glass's.", "atoms_in_the_cell": {"Ge": 12, "Se": 88}, "structure": {"method": "A learned potential's quench, last relaxed in r²SCAN+rVV10 by our DFT code.", "cubic_cell_side_angstrom": 14.598, "positions_angstrom": {"Ge": [[12.5, 5.68, 7.12], [6.64, 1.19, 3.2], [11.96, 5.59, 11.03], [3.88, 0.85, 4.57], [0.9, 5.67, 6.38], [3.87, 3.67, 6.63], [7.71, 0.01, 12.54], [3.21, 8.8, 2.09], [11.67, 0.82, 5.42], [3.84, 6.33, 4.3], [9.89, 13.76, 7.95], [8.68, 2.91, 13.06]], "Se": [[3.39, 2.61, 9.96], [13.9, 3.92, 6.38], [10.91, 3.07, 5.6], [6.45, 5.71, 11.72], [6.06, 1.0, 5.52], [13.37, 8.35, 3.66], [11.51, 8.51, 13.06], [12.62, 0.56, 3.26], [8.57, 2.43, 8.45], [14.26, 4.22, 0.7], [6.52, 7.53, 7.72], [9.81, 13.97, 5.58], [13.24, 0.12, 7.08], [3.82, 3.99, 13.89], [10.88, 10.89, 1.22], [1.19, 8.7, 0.85], [7.64, 11.08, 5.9], [6.31, 13.15, 0.75], [6.36, 6.3, 13.95], [12.22, 7.17, 1.98], [11.19, 4.87, 8.92], [1.53, 5.87, 4.12], [5.64, 14.4, 11.38], [13.08, 11.61, 13.08], [5.07, 2.55, 8.38], [12.93, 10.01, 9.66], [14.38, 11.25, 8.16], [1.26, 3.1, 2.05], [3.68, 8.42, 12.73], [2.38, 0.6, 14.05], [4.18, 6.63, 1.97], [4.44, 1.33, 2.31], [2.57, 9.53, 4.27], [2.32, 0.36, 9.91], [8.63, 2.87, 6.15], [9.95, 4.09, 0.07], [6.12, 12.35, 10.33], [1.22, 3.04, 12.21], [2.75, 5.42, 7.8], [7.91, 0.19, 8.73], [13.96, 6.86, 11.1], [9.78, 1.07, 12.0], [11.53, 12.75, 14.53], [1.78, 13.42, 6.6], [7.68, 13.72, 2.56], [6.64, 11.15, 12.26], [8.86, 7.81, 1.75], [6.85, 1.75, 13.99], [10.84, 6.46, 5.56], [7.97, 3.17, 2.93], [12.84, 11.63, 4.55], [2.66, 11.1, 10.47], [9.85, 2.42, 1.73], [5.55, 11.11, 6.95], [2.27, 2.24, 5.61], [8.38, 4.37, 11.21], [8.56, 12.38, 12.87], [12.63, 4.91, 2.29], [11.7, 0.47, 8.81], [11.32, 11.49, 10.37], [1.75, 10.06, 8.58], [3.41, 13.68, 8.38], [8.74, 7.43, 8.5], [5.36, 4.66, 5.04], [5.67, 9.47, 8.69], [7.68, 8.29, 14.38], [7.36, 8.09, 3.53], [1.96, 12.94, 13.74], [3.14, 13.17, 4.73], [3.38, 6.74, 11.15], [14.16, 13.5, 3.81], [0.01, 13.14, 12.32], [14.16, 7.35, 7.43], [4.9, 10.1, 1.03], [10.23, 8.29, 6.91], [4.26, 12.35, 1.54], [12.26, 3.53, 12.21], [13.49, 7.33, 13.38], [0.97, 0.89, 1.41], [2.28, 5.27, 12.88], [14.01, 2.87, 10.77], [10.19, 6.68, 12.26], [7.03, 10.43, 3.73], [1.86, 9.87, 12.3], [14.47, 9.98, 2.31], [4.3, 8.38, 5.4], [10.83, 11.8, 3.39], [9.74, 11.47, 8.56]]}}, "density": {"method": "The volume that VASP's r²SCAN+rVV10 gave after the learned potential's quench.", "known_error": "It was about 4% under the measured density in 32 chalcogenide glasses and films.", "g_per_cm3": 4.17}, "thermal_conductivity": {"method": "Calculated by the harmonic theory of Allen and Feldman, in r²SCAN+rVV10 without spin, by our plane-wave PAW DFT code. That relaxed the cell's atoms again at its volume, to 0.003 eV/Å, and found its force constants by perturbation theory, at 300 eV and Γ. They were interpolated to 4×4×4 wavevectors, with the long-ranged forces of the Born charges. A mode's diffusivity sums its couplings to the others by the heat flux, and we gave that sum's delta function a Gaussian's standard deviation of 0.36 meV, which is four spacings of the lower half of the modes. The modes have Bose–Einstein statistics, and the structure is frozen at every temperature. Anharmonicity, the long free paths of sound waves, any electrons' heat and a film's interfaces are left out.", "known_error": "It usually reads low, and it failed its check on changes. For about 35 chalcogenide glasses and films at room temperature, it gave a median of about 0.75 of the measured value, and 0.6 to 1.15 for eight in ten. Most bulk selenides read about 0.7, as did Ge₂Sb₂Te₅, the best-measured film, while one laboratory's films and two Te-rich glasses mostly read high. It followed the changes among bulk Ge–Ga–Se glasses, but among like tellurides it did worse than assuming none. Other temperatures are unchecked, and many such glasses soften or crystallise below 600 K.", "at_300_k_w_per_m_k": 0.118, "along_x_y_and_z_at_300_k_w_per_m_k": [0.119, 0.12, 0.115], "by_temperature_w_per_m_k": {"100 K": 0.109, "150 K": 0.114, "200 K": 0.116, "250 K": 0.118, "300 K": 0.118, "400 K": 0.119, "500 K": 0.119, "600 K": 0.12}}, "dielectric_response": {"method": "Perturbation theory in r²SCAN+rVV10 by our DFT code, on one shifted k-point, with the ions' part from the harmonic modes at Γ. One soft mode can dominate that part in a cell.", "known_error": "These weren't checked against measurements, and defect levels in a quenched cell's gap can inflate them. In 99 chalcogenide cells the electronic constant was a median 6% above that of a method in VASP, and the static one 9%.", "electronic_dielectric_constant": 6.77, "static_dielectric_constant": 8.35, "mean_born_charges_e": {"Ge": 2.29, "Se": -0.31}}, "run_times": ["r²SCAN+rVV10 relaxation, perturbation theory with a field and Allen–Feldman sums in our DFT code (100 atoms): 1,004 s on 16 vCPUs (AMD EPYC)."]}